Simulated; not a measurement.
{"formula": "Al2TeSCl2", "space_group": "Cm", "property": "effective masses", "method": {"name": "r²SCAN+rVV10 without spin–orbit coupling or phonons, as the bare bands' conductivity masses, averaged over each edge's carriers at 300 K", "program": "The DFT code and BoltzTraP2 26.3.1", "known_error": "In our tests against HSE06 with spin–orbit coupling, r²SCAN's mean masses were 8% off for the electrons of 12 semiconductors and 13% off for the holes of nine, which were mostly too light."}, "notes": ["A carrier's mass is the harmonic mean over directions.", "The distance to the next band is the least at one k-point, among the states within 0.1 eV of the edge.", "Spin–orbit coupling on its heavy atoms can change the masses markedly.", "Values are capped at 50 mₑ. A heavier mass is only rough, and the interpolation's noise can make it far too light.", "Coordinates of k are in the reciprocal axes of the conventional cell.", "The remaining notes are on the crystal's structure and ground state.", "The gap in r²SCAN+rVV10 is typically 20 to 30% too narrow, by our tests."], "structure": {"cell": {"a": 14.525, "b": 3.849, "c": 6.775, "beta": 118.33}, "sites": [["Al", "2a", 0, 0, 0], ["Al", "2a", 0.3582, 0, 0.1093], ["Te", "2a", 0.5644, 0, 0.2933], ["S", "2a", 0.8216, 0, 0.887], ["Cl", "2a", 0.0452, 0, 0.7474], ["Cl", "2a", 0.2938, 0, 0.3292]], "relaxed_in": "r²SCAN+rVV10", "starting_structure": "a calculated one from the Open Quantum Materials Database"}, "values": {"electron_mass_mₑ": 0.49, "electron_masses_by_direction_mₑ": {"along b": 0.19, "at 13° from c": 1.6, "at 13° from the normal to the bc plane": 4.5}, "electron_density_of_states_mass_mₑ": 0.96, "effective_density_of_conduction_states_at_300_K_per_cm3": 2.4e+19, "conduction_bottom_at": "Γ", "distance_to_the_next_conduction_band_eV": 1.06, "hole_mass_mₑ": 0.53, "hole_masses_by_direction_mₑ": {"along b": 0.19, "at 2° from c": 4.5, "at 2° from the normal to the bc plane": "over 50"}, "hole_density_of_states_mass_mₑ": 2.6, "effective_density_of_valence_states_at_300_K_per_cm3": 1e+20, "valence_top_at": "zone-boundary point k = (1, 0, 0)", "distance_to_the_next_valence_band_eV": 0.46}, "ground_state": {"method": "r²SCAN+rVV10", "program": "dft", "energy_above_hull_meV_per_atom": 59, "magnetic_order": "none"}, "notes_on_the_results": {"notes": ["Holes, whose edge lies at the zone-boundary point k = (1, 0, 0): 0.19 mₑ along b, 4.48 at 2° from c and 110 at 2° from the normal to the bc plane, with a harmonic mean of 0.53. Their density-of-states mass, with all bands and valleys, is 2.58 mₑ. At the edge's own wavevector, the next band lies 1.07 eV lower. Among the states within 0.1 eV of the edge, that vertical distance falls to about 0.46 eV."]}, "run_times": {"this_property": ["r²SCAN+rVV10 single point with band energies (6 atoms, 60 k-points, bands at 95 k-points): 20 s on 4 vCPUs (Intel Xeon).", "r²SCAN+rVV10 single point with band energies, 4 runs (6 atoms, 60 k-points): from 6 s to 15 s (both of those: bands at 320 k-points) on 16 vCPUs, summing to 38 s.", "BoltzTraP2, band interpolation and Boltzmann transport (6 atoms, 2 bands, 498 irreducible k-points): 6 s on 4 vCPUs (Intel Xeon).", "Together these used 12 vCPU-minutes."]}}